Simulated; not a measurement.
{"series": "Gases in amorphous SiOCN with 11% H", "what_changes": "the gas", "about": "These values are gathered from the members' own records, and the series may have further members that aren't given here. A pair of members is compared in the methods that have both. The methods disagree on it if two put it in opposite orders, each by more than any stated margin, and it's otherwise too close to tell if one is within that margin. Signs are counted likewise. A percentage is null where the mean size is within the margin. Agreement between methods doesn't show that they're right.", "quantities": [{"quantity": "the energy of solution at the lowest site, above the free gas, in eV", "methods_and_checks": ["Plane-wave PAW DFT in VASP 6.6.1, at Γ, as medians over up to five periodic amorphous cells of about 100 to 150 atoms, each with one whole, neutral molecule or atom of the gas. The cells were quenched by a learned potential, or built by bond switching with an assumed chemistry, and then relaxed by DFT. A learned potential proposed the sites and paths, with N₂ standing in for O₂ and NO, and r²SCAN+rVV10 converged those that decide. The other methods are single points at its structures, and r²SCAN alone lacks long-range dispersion. There is no zero-point or thermal term. Only the whole gas is followed. One that reacts with a film may be held more tightly, or pass through in another form, which these values leave out. r²SCAN+rVV10's medians, with zero-point energy, were compared with measurements by marks that were set beforehand. For He, Ne, H₂, O₂, Ar and N₂ in plain, melt-quenched amorphous SiO₂ they're 0.07 eV from silica glass's heats of solution on average, and five bind too strongly. That passes the mark of 0.1 eV, but is 64% of their mean size, so it shows little more than that they're small. SiO₂ of ordinary density that was built by bond switching does the same. No other member was checked."], "members": [{"member": "He", "note": "In 5 of 5 cells, r²SCAN+rVV10 gives -0.04, -0.04, -0.04, -0.04 and -0.04.", "r²SCAN+rVV10": -0.04, "rev-vdW-DF2": -0.06, "PBE0-D3(BJ)": -0.05, "r²SCAN": -0.01}, {"member": "Ne", "note": "In 5 of 5 cells, r²SCAN+rVV10 gives -0.15, -0.15, -0.15, -0.14 and -0.15.", "r²SCAN+rVV10": -0.15, "rev-vdW-DF2": -0.11, "PBE0-D3(BJ)": -0.09, "r²SCAN": -0.06}, {"member": "Ar", "note": "In 5 of 5 cells, r²SCAN+rVV10 gives -0.26, -0.28, -0.28, -0.27 and -0.28.", "r²SCAN+rVV10": -0.28, "rev-vdW-DF2": -0.27, "PBE0-D3(BJ)": -0.27, "r²SCAN": -0.09}, {"member": "Kr", "note": "In 5 of 5 cells, r²SCAN+rVV10 gives -0.28, -0.33, -0.35, -0.32 and -0.35.", "r²SCAN+rVV10": -0.33, "rev-vdW-DF2": -0.32, "PBE0-D3(BJ)": -0.35, "r²SCAN": -0.09}, {"member": "Xe", "note": "In 5 of 5 cells, r²SCAN+rVV10 gives -0.20, -0.36, -0.40, -0.40 and -0.45.", "r²SCAN+rVV10": -0.4, "rev-vdW-DF2": -0.38, "PBE0-D3(BJ)": -0.45}, {"member": "H₂", "note": "In 5 of 5 cells, r²SCAN+rVV10 gives -0.14, -0.14, -0.14, -0.13 and -0.14.", "r²SCAN+rVV10": -0.14, "rev-vdW-DF2": -0.15, "PBE0-D3(BJ)": -0.16, "r²SCAN": -0.05}, {"member": "HF", "note": "In 5 of 5 cells, r²SCAN+rVV10 gives -0.66, -0.83, -0.78, -0.75 and -0.65. Doubts: the gas sometimes reacted with the film in the learned potential.", "r²SCAN+rVV10": -0.75, "rev-vdW-DF2": -0.69, "PBE0-D3(BJ)": -0.68}, {"member": "H₂O", "note": "In 5 of 5 cells, r²SCAN+rVV10 gives -0.71, -0.74, -0.80, -0.81 and -0.64. Doubts: the gas sometimes reacted with the film in the learned potential.", "rev-vdW-DF2": -0.7, "r²SCAN": -0.57}, {"member": "NH₃", "note": "In 5 of 5 cells, r²SCAN+rVV10 gives -0.74, -0.65, -0.89, -0.65 and -0.80.", "rev-vdW-DF2": -0.7, "PBE0-D3(BJ)": -0.73}, {"member": "CH₄", "note": "In 5 of 5 cells, r²SCAN+rVV10 gives -0.34, -0.38, -0.37, -0.35 and -0.38.", "r²SCAN+rVV10": -0.37, "rev-vdW-DF2": -0.37, "r²SCAN": -0.12}, {"member": "CO", "note": "In 5 of 5 cells, r²SCAN+rVV10 gives -0.32, -0.35, -0.38, -0.36 and -0.37. Doubts: the gas sometimes reacted with the film in the learned potential.", "r²SCAN+rVV10": -0.36, "rev-vdW-DF2": -0.34, "PBE0-D3(BJ)": -0.38, "r²SCAN": -0.14}, {"member": "N₂", "note": "In 5 of 5 cells, r²SCAN+rVV10 gives -0.28, -0.30, -0.33, -0.30 and -0.31. Doubts: the gas sometimes reacted with the film in the learned potential.", "r²SCAN+rVV10": -0.3, "rev-vdW-DF2": -0.29, "PBE0-D3(BJ)": -0.32, "r²SCAN": -0.09}, {"member": "NO", "note": "In 5 of 5 cells, r²SCAN+rVV10 gives -0.35, -0.38, -0.38, -0.36 and -0.38.", "r²SCAN+rVV10": -0.38, "rev-vdW-DF2": -0.35, "PBE0-D3(BJ)": -0.31, "r²SCAN": -0.15}, {"member": "O₂", "note": "In 5 of 5 cells, r²SCAN+rVV10 gives -0.31, -0.32, -0.33, -0.30 and -0.30.", "r²SCAN+rVV10": -0.31, "rev-vdW-DF2": -0.28, "PBE0-D3(BJ)": -0.23, "r²SCAN": -0.11}, {"member": "HCl", "note": "In 5 of 5 cells, r²SCAN+rVV10 gives -0.51, -0.56, -0.56, -0.59 and -0.58. Doubts: the gas sometimes reacted with the film in the learned potential.", "r²SCAN+rVV10": -0.56, "rev-vdW-DF2": -0.56, "PBE0-D3(BJ)": -0.57, "r²SCAN": -0.3}, {"member": "CO₂", "note": "In 5 of 5 cells, r²SCAN+rVV10 gives -0.50, -0.54, -0.61, -0.54 and -0.52. Doubts: the gas sometimes reacted with the film in the learned potential.", "r²SCAN+rVV10": -0.54, "PBE0-D3(BJ)": -0.49, "r²SCAN": -0.23}, {"member": "Cl₂", "note": "In 5 of 5 cells, r²SCAN+rVV10 gives -0.46, -0.80, -0.60, -0.66 and -0.76. Doubts: the gas sometimes reacted with the film in the learned potential.", "rev-vdW-DF2": -0.69, "r²SCAN": -0.29}]}, {"quantity": "the barrier to permeation, which is the highest energy on the lowest endless path minus the free gas's, in eV", "methods_and_checks": ["Plane-wave PAW DFT in VASP 6.6.1, at Γ, as medians over up to five periodic amorphous cells of about 100 to 150 atoms, each with one whole, neutral molecule or atom of the gas. The cells were quenched by a learned potential, or built by bond switching with an assumed chemistry, and then relaxed by DFT. A learned potential proposed the sites and paths, with N₂ standing in for O₂ and NO, and r²SCAN+rVV10 converged those that decide. The other methods are single points at its structures, and r²SCAN alone lacks long-range dispersion. There is no zero-point or thermal term. Only the whole gas is followed. One that reacts with a film may be held more tightly, or pass through in another form, which these values leave out. r²SCAN+rVV10's medians, with zero-point energy, were compared with measurements by marks that were set beforehand. Plain, melt-quenched amorphous SiO₂ passes, against silica glass. For He, Ne, H₂, O₂, Ar and N₂ the barriers to diffusion are off by 0.11 eV (14%) on average, and the permeabilities, at 200 to 1,000 °C, by a factor of 5. With Kr too, the permeabilities' activation energies are off by 0.16 eV (19%). Ar's barriers are too high, and O₂'s and N₂'s too low. SiO₂ of ordinary density that was built by bond switching is too open: its permeabilities are about 30 times too high, and their activation energies just miss their mark of 25%. A looser set of four barriers to diffusion, whose real films may differ from these cells, is off by 44%, and misses its mark of 35%. He's in amorphous ZrSiO₄ is within 1%, and water's is too low by under 10% in SiO₂ and by about a quarter in porous SiCOH, but H₂'s in hydrogenated carbon is six times too high. Against membranes that probably have pores or defects, with no mark, the activation energies of He and H₂ in SiC:H are six to eight times too high, and in the most methylated SiCOH, He's is about 20% too high and CO₂'s a third of the measured one. So a deposited film may pass a gas far more easily than these cells do. No other member was checked."], "members": [{"member": "He", "note": "In 5 of 5 cells, r²SCAN+rVV10 gives 0.05, 0.22, 0.29, 0.02 and 0.62.", "r²SCAN+rVV10": 0.22, "rev-vdW-DF2": 0.26, "PBE0-D3(BJ)": 0.17, "r²SCAN": 0.26}, {"member": "Ne", "note": "In 5 of 5 cells, r²SCAN+rVV10 gives 0.01, 0.28, 0.35, -0.04 and 1.00.", "r²SCAN+rVV10": 0.28, "rev-vdW-DF2": 0.43, "PBE0-D3(BJ)": 0.34, "r²SCAN": 0.38}, {"member": "Ar", "rev-vdW-DF2": 1.18}, {"member": "Kr", "note": "In 5 of 5 cells, r²SCAN+rVV10 gives 0.83, 1.52, 1.72, 0.54 and 3.44.", "r²SCAN+rVV10": 1.52, "rev-vdW-DF2": 1.65, "PBE0-D3(BJ)": 1.41, "r²SCAN": 1.8}, {"member": "Xe", "r²SCAN+rVV10": 2.4, "rev-vdW-DF2": 2.5, "PBE0-D3(BJ)": 2.13, "r²SCAN": 2.78}, {"member": "H₂", "note": "In 5 of 5 cells, r²SCAN+rVV10 gives 0.06, 0.23, 0.34, 0.00 and 0.95. Doubts: a cell's value may be too low.", "r²SCAN+rVV10": 0.23, "rev-vdW-DF2": 0.29, "PBE0-D3(BJ)": 0.14, "r²SCAN": 0.31}, {"member": "HF", "note": "In 5 of 5 cells, r²SCAN+rVV10 gives -0.34, -0.22, -0.03, -0.37 and 0.81. Doubts: the gas sometimes reacted with the film in the learned potential; a cell's value may be too low; a lower path may have been missed.", "r²SCAN+rVV10": -0.22, "PBE0-D3(BJ)": -0.12, "r²SCAN": -0.07}, {"member": "H₂O", "note": "In 5 of 5 cells, r²SCAN+rVV10 gives -0.17, 0.10, 0.03, -0.46 and 0.62. Doubts: the gas sometimes reacted with the film in the learned potential.", "rev-vdW-DF2": 0.19, "r²SCAN": 0.25}, {"member": "NH₃", "note": "In 5 of 5 cells, r²SCAN+rVV10 gives 0.15, 0.51, 0.39, -0.27 and 0.99.", "PBE0-D3(BJ)": 0.37}, {"member": "CH₄", "rev-vdW-DF2": 1.41, "PBE0-D3(BJ)": 1.13, "r²SCAN": 1.52}, {"member": "CO", "note": "In 5 of 5 cells, r²SCAN+rVV10 gives 0.21, 0.66, 0.97, 0.10 and 1.89. Doubts: the gas sometimes reacted with the film in the learned potential; a cell's value is only a lower bound.", "rev-vdW-DF2": 0.85, "PBE0-D3(BJ)": 0.68}, {"member": "N₂", "note": "Doubts: the gas sometimes reacted with the film in the learned potential.", "rev-vdW-DF2": 0.96}, {"member": "NO", "note": "In 5 of 5 cells, r²SCAN+rVV10 gives 0.02, 0.38, 0.74, -0.02 and 1.57. Doubts: a lower path may have been missed.", "r²SCAN+rVV10": 0.38}, {"member": "O₂", "note": "In 5 of 5 cells, r²SCAN+rVV10 gives 0.10, 0.46, 0.72, -0.01 and 1.56. Doubts: a cell's value is only a lower bound.", "rev-vdW-DF2": 0.57, "PBE0-D3(BJ)": 0.61}, {"member": "HCl", "note": "Doubts: the gas sometimes reacted with the film in the learned potential.", "PBE0-D3(BJ)": 0.96, "r²SCAN": 1.37}, {"member": "CO₂", "note": "Doubts: the gas sometimes reacted with the film in the learned potential.", "rev-vdW-DF2": 0.76, "PBE0-D3(BJ)": 0.68}, {"member": "Cl₂", "note": "In 2 of 5 cells, r²SCAN+rVV10 gives 0.53 and 0.28. Doubts: the gas sometimes reacted with the film in the learned potential; the cells with no path may be the higher ones.", "rev-vdW-DF2": 0.55, "PBE0-D3(BJ)": 0.38, "r²SCAN": 0.85}]}, {"quantity": "the barrier to diffusion, which is the highest energy on the lowest endless path minus the lowest site's, in eV", "methods_and_checks": ["Plane-wave PAW DFT in VASP 6.6.1, at Γ, as medians over up to five periodic amorphous cells of about 100 to 150 atoms, each with one whole, neutral molecule or atom of the gas. The cells were quenched by a learned potential, or built by bond switching with an assumed chemistry, and then relaxed by DFT. A learned potential proposed the sites and paths, with N₂ standing in for O₂ and NO, and r²SCAN+rVV10 converged those that decide. The other methods are single points at its structures, and r²SCAN alone lacks long-range dispersion. There is no zero-point or thermal term. Only the whole gas is followed. One that reacts with a film may be held more tightly, or pass through in another form, which these values leave out. r²SCAN+rVV10's medians, with zero-point energy, were compared with measurements by marks that were set beforehand. Plain, melt-quenched amorphous SiO₂ passes, against silica glass. For He, Ne, H₂, O₂, Ar and N₂ the barriers to diffusion are off by 0.11 eV (14%) on average, and the permeabilities, at 200 to 1,000 °C, by a factor of 5. With Kr too, the permeabilities' activation energies are off by 0.16 eV (19%). Ar's barriers are too high, and O₂'s and N₂'s too low. SiO₂ of ordinary density that was built by bond switching is too open: its permeabilities are about 30 times too high, and their activation energies just miss their mark of 25%. A looser set of four barriers to diffusion, whose real films may differ from these cells, is off by 44%, and misses its mark of 35%. He's in amorphous ZrSiO₄ is within 1%, and water's is too low by under 10% in SiO₂ and by about a quarter in porous SiCOH, but H₂'s in hydrogenated carbon is six times too high. Against membranes that probably have pores or defects, with no mark, the activation energies of He and H₂ in SiC:H are six to eight times too high, and in the most methylated SiCOH, He's is about 20% too high and CO₂'s a third of the measured one. So a deposited film may pass a gas far more easily than these cells do. No other member was checked."], "members": [{"member": "He", "note": "In 5 of 5 cells, r²SCAN+rVV10 gives 0.09, 0.26, 0.33, 0.06 and 0.66.", "r²SCAN+rVV10": 0.26, "rev-vdW-DF2": 0.32, "PBE0-D3(BJ)": 0.23, "r²SCAN": 0.26}, {"member": "Ne", "r²SCAN+rVV10": 0.43, "rev-vdW-DF2": 0.54, "PBE0-D3(BJ)": 0.44, "r²SCAN": 0.44}, {"member": "Ar", "note": "In 5 of 5 cells, r²SCAN+rVV10 gives 0.74, 1.33, 1.48, 0.55 and 2.91.", "r²SCAN+rVV10": 1.33, "rev-vdW-DF2": 1.45, "PBE0-D3(BJ)": 1.27, "r²SCAN": 1.35}, {"member": "Kr", "r²SCAN+rVV10": 1.86, "rev-vdW-DF2": 1.97, "PBE0-D3(BJ)": 1.76, "r²SCAN": 1.87}, {"member": "Xe", "note": "In 5 of 5 cells, r²SCAN+rVV10 gives 1.71, 2.76, 2.99, 1.47 and 5.16.", "r²SCAN+rVV10": 2.76, "rev-vdW-DF2": 2.84, "PBE0-D3(BJ)": 2.56, "r²SCAN": 2.79}, {"member": "H₂", "note": "Doubts: a cell's value may be too low.", "r²SCAN+rVV10": 0.37, "rev-vdW-DF2": 0.45, "PBE0-D3(BJ)": 0.31, "r²SCAN": 0.36}, {"member": "HF", "note": "In 5 of 5 cells, r²SCAN+rVV10 gives 0.32, 0.60, 0.75, 0.38 and 1.45. Doubts: the gas sometimes reacted with the film in the learned potential; a cell's value may be too low; a lower path may have been missed.", "r²SCAN+rVV10": 0.6, "rev-vdW-DF2": 0.64, "r²SCAN": 0.63}, {"member": "H₂O", "note": "Doubts: the gas sometimes reacted with the film in the learned potential.", "rev-vdW-DF2": 0.92, "r²SCAN": 0.85}, {"member": "NH₃", "rev-vdW-DF2": 1.25, "PBE0-D3(BJ)": 1.17, "r²SCAN": 1.21}, {"member": "CH₄", "note": "In 5 of 5 cells, r²SCAN+rVV10 gives 0.88, 1.62, 1.87, 0.67 and 3.37.", "r²SCAN+rVV10": 1.62, "rev-vdW-DF2": 1.78, "PBE0-D3(BJ)": 1.53, "r²SCAN": 1.64}, {"member": "CO", "note": "Doubts: the gas sometimes reacted with the film in the learned potential; a cell's value is only a lower bound.", "rev-vdW-DF2": 1.19}, {"member": "N₂", "note": "In 5 of 5 cells, r²SCAN+rVV10 gives 0.57, 1.10, 1.40, 0.47 and 2.40. Doubts: the gas sometimes reacted with the film in the learned potential."}, {"member": "NO", "note": "Doubts: a lower path may have been missed.", "r²SCAN+rVV10": 0.76, "rev-vdW-DF2": 0.9, "PBE0-D3(BJ)": 0.86}, {"member": "O₂", "note": "Doubts: a cell's value is only a lower bound.", "rev-vdW-DF2": 0.87, "PBE0-D3(BJ)": 0.87}, {"member": "HCl", "note": "In 5 of 5 cells, r²SCAN+rVV10 gives 0.97, 1.68, 1.62, 0.76 and 3.21. Doubts: the gas sometimes reacted with the film in the learned potential.", "r²SCAN+rVV10": 1.62, "rev-vdW-DF2": 1.71, "PBE0-D3(BJ)": 1.53, "r²SCAN": 1.67}, {"member": "CO₂", "note": "Doubts: the gas sometimes reacted with the film in the learned potential.", "r²SCAN": 1.21}, {"member": "Cl₂", "note": "In 2 of 5 cells, r²SCAN+rVV10 gives 0.99 and 0.94. Doubts: the gas sometimes reacted with the film in the learned potential; the cells with no path may be the higher ones.", "rev-vdW-DF2": 1.09, "PBE0-D3(BJ)": 0.87}]}]}